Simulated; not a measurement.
{"material": "Si₀.₀₉₃₇₅Ge₀.₉₀₆₂₅/Hg₀.₂₅Zn₀.₅Cd₀.₂₅S on GaAs(110)", "family": "junctions between semiconductors of different families", "design": {"substrate": "GaAs", "face": "110", "first": "Si0.09375Ge0.90625", "second": "Hg0.25Zn0.5Cd0.25S"}, "junction": "Si₀.₀₉₃₇₅Ge₀.₉₀₆₂₅/Hg₀.₂₅Zn₀.₅Cd₀.₂₅S on GaAs(110)", "substrate": "GaAs", "face": "110", "method": "VASP. Each layer is strained to the substrate's lattice and relaxed in r²SCAN+rVV10. Its band edges are HSE06's, plus the shift that spin–orbit coupling gives the valence edge in r²SCAN. A superlattice of the two, relaxed in r²SCAN, lines them up. An alloy's conduction edge is the centre of its lowest unfolded valley. Its valence edge comes from the centre of its cell's three top levels, split again by the standard three-band formula, with its parents' calculated splitting under this strain and the cell's own strength of spin–orbit coupling.", "check_against_measurements": {"summary": "Against 14 measured junctions between families, the barrier for holes missed by 0.38 eV on average and by up to 0.75. Ten have germanium or its tin alloy as one side, six of them from one laboratory, and all ten steps came out too large in size. Only two join a III–V to a II–VI, and both came out about 0.2 eV too small. The other two, with silicon and copper chloride, came out 0.6 eV too small, and silicon-rich layers were left out of these rules after that was seen. Ten were measured on (001), where the offset depends on the interface's make-up, and all were calculated on (110). Barriers for electrons missed by 0.34 on average, their changes were no better than predicting none, and the gaps weren't scored.", "properties": {"barrier for holes": {"bar": "missed, with values 0.38 eV off on average against a bar of 0.34, though its error in a change is 0.17 where predicting no change has 0.49", "least_change_taken_as_resolved": "0.65 eV"}}, "failed": {"barrier for electrons": "an error in a change of 0.34 eV, against a bar of 0.17 and 0.33 for predicting no change"}}, "limits": "The atoms are at rest and the interfaces abrupt. Each layer is taken as coherent and uniform, whether or not it could be grown so. This method's gaps are mostly too small, by up to about 0.3 eV in cubic III–V compounds, 0.5 in cubic II–VI ones and 0.9 in ZnO, so it can close a narrow gap that is really open. Real interfaces between families mix and dope each other, which is left out. Against the centre of the top levels in cells of 256 atoms, in r²SCAN without spin–orbit coupling, an alloy's valence edge was mostly within 0.04 eV, but up to 0.12 too low in alloys of very unlike anions, whose highest, partly localised level lay up to 0.18 above it. The small cell also mixes the valleys, so the conduction edge can lie 0.3 eV above the cell's lowest level, and is then uncertain by about 0.1.", "definition": "A barrier is the step in energy that a carrier meets in passing from the first layer into the second, as the mean of the superlattice's two interfaces. For electrons it is the second layer's conduction edge less the first's, and for holes the first layer's valence edge less the second's.", "barriers_eV": {"HSE06": {"electrons": -0.507, "holes": 1.693}, "HSE06 with spin–orbit coupling": {"electrons": -0.507, "holes": 1.761}}, "alignment_as_calculated": "of type II, with electrons in the second layer and holes in the first, whose edges lie 0.24 eV apart (within the method's error of touching), though its smaller barrier is near enough to zero for the method's error to change the type", "first_layer": {"material": "Si0.09375Ge0.90625", "cell": "one special quasirandom structure of 32 atoms", "unstrained_a_by_Vegards_law_A": 5.63, "mean_strain_in_plane_percent": 0.37, "strain_along_growth_axis_percent": -0.21, "mean_tensile_stress_in_plane_GPa": 0.7, "mean_bond_lengths_A": {"Ge–Ge": 2.449, "Si–Ge": 2.413, "Si–Si": 2.371}, "band_gap_eV": {"HSE06": 0.821, "HSE06 with spin–orbit coupling": 0.745}, "HSE06_valleys_above_conduction_edge_eV": {"L": [0.02, 0.0, 0.06, 0.07], "Δ": [0.19, 0.19, 0.2], "Γ": [0.26], "X": [0.32, 0.34, 0.31]}, "splitting_of_top_two_valence_bands_from_its_parents_under_this_strain_eV": 0.031, "small_cells_own_highest_level_above_the_valence_edge_eV": 0.005, "structure_before_relaxing": {"cell_A": [[7.992, 0.0, 0.0], [0.0, 11.302, 0.0], [0.0, 0.0, 7.944]], "symbols": ["Si", "Si", "Ge", "Ge", "Ge", "Ge", "Si", "Ge", "Ge", "Ge", "Ge", "Ge", "Ge", "Ge", "Ge", "Ge", "Ge", "Ge", "Ge", "Ge", "Ge", "Ge", "Ge", "Ge", "Ge", "Ge", "Ge", "Ge", "Ge", "Ge", "Ge", "Ge"], "positions_A": [[0.0, 0.0, 0.993], [0.0, 1.413, 2.979], [1.998, 2.826, 2.979], [1.998, 4.238, 0.993], [0.0, 0.0, 4.965], [0.0, 1.413, 6.951], [1.998, 2.826, 6.951], [1.998, 4.238, 4.965], [0.0, 5.651, 0.993], [0.0, 7.064, 2.979], [1.998, 8.476, 2.979], [1.998, 9.889, 0.993], [0.0, 5.651, 4.965], [0.0, 7.064, 6.951], [1.998, 8.476, 6.951], [1.998, 9.889, 4.965], [3.996, 0.0, 0.993], [3.996, 1.413, 2.979], [5.994, 2.826, 2.979], [5.994, 4.238, 0.993], [3.996, 0.0, 4.965], [3.996, 1.413, 6.951], [5.994, 2.826, 6.951], [5.994, 4.238, 4.965], [3.996, 5.651, 0.993], [3.996, 7.064, 2.979], [5.994, 8.476, 2.979], [5.994, 9.889, 0.993], [3.996, 5.651, 4.965], [3.996, 7.064, 6.951], [5.994, 8.476, 6.951], [5.994, 9.889, 4.965]]}, "structure_after_relaxing": {"cell_A": [[7.992, 0.0, 0.0], [0.0, 11.302, 0.0], [0.0, 0.0, 7.946]], "symbols": ["Si", "Si", "Ge", "Ge", "Ge", "Ge", "Si", "Ge", "Ge", "Ge", "Ge", "Ge", "Ge", "Ge", "Ge", "Ge", "Ge", "Ge", "Ge", "Ge", "Ge", "Ge", "Ge", "Ge", "Ge", "Ge", "Ge", "Ge", "Ge", "Ge", "Ge", "Ge"], "positions_A": [[0.004, 0.027, 1.015], [0.001, 1.393, 2.953], [1.967, 2.794, 2.975], [1.994, 4.21, 0.97], [0.004, 0.028, 4.943], [0.028, 1.415, 6.98], [1.993, 2.817, 6.956], [1.99, 4.204, 4.989], [0.005, 5.641, 0.989], [0.005, 7.059, 2.98], [1.994, 8.481, 2.976], [1.966, 9.921, 0.998], [0.005, 5.641, 4.97], [-0.0, 7.066, 6.952], [1.989, 8.488, 6.957], [1.992, 9.898, 4.962], [3.991, 0.004, 0.989], [3.995, 1.415, 2.979], [6.026, 2.794, 2.974], [5.998, 4.234, 0.996], [3.991, 0.004, 4.97], [3.968, 1.438, 6.953], [5.999, 2.816, 6.956], [6.003, 4.227, 4.961], [3.991, 5.636, 0.993], [3.991, 7.065, 2.976], [5.998, 8.481, 2.976], [6.025, 9.928, 0.994], [3.992, 5.635, 4.966], [3.996, 7.073, 6.956], [6.002, 8.489, 6.957], [5.999, 9.905, 4.966]]}}, "second_layer": {"material": "Hg0.25Zn0.5Cd0.25S", "cell": "one special quasirandom structure of 32 atoms", "unstrained_a_by_Vegards_law_A": 5.629, "mean_strain_in_plane_percent": 0.39, "strain_along_growth_axis_percent": -0.71, "mean_tensile_stress_in_plane_GPa": 0.6, "mean_bond_lengths_A": {"Cd–S": 2.529, "Hg–S": 2.552, "Zn–S": 2.345}, "band_gap_eV": {"HSE06": 2.007, "HSE06 with spin–orbit coupling": 2.0}, "HSE06_valleys_above_conduction_edge_eV": {"Γ": [0.0], "L": [1.61, 1.59, 1.66, 1.76], "X": [2.27, 2.26, 2.11], "Δ": [2.36, 2.35, 2.24]}, "splitting_of_top_two_valence_bands_from_its_parents_under_this_strain_eV": 0.025, "small_cells_own_highest_level_above_the_valence_edge_eV": 0.059, "structure_before_relaxing": {"cell_A": [[7.992, 0.0, 0.0], [0.0, 11.302, 0.0], [0.0, 0.0, 7.942]], "symbols": ["Hg", "S", "Hg", "S", "Cd", "S", "Zn", "S", "Zn", "S", "Hg", "S", "Cd", "S", "Hg", "S", "Zn", "S", "Zn", "S", "Cd", "S", "Zn", "S", "Zn", "S", "Cd", "S", "Zn", "S", "Zn", "S"], "positions_A": [[0.0, 0.0, 0.993], [0.0, 1.413, 2.978], [1.998, 2.826, 2.978], [1.998, 4.238, 0.993], [0.0, 0.0, 4.964], [0.0, 1.413, 6.949], [1.998, 2.826, 6.949], [1.998, 4.238, 4.964], [0.0, 5.651, 0.993], [0.0, 7.064, 2.978], [1.998, 8.476, 2.978], [1.998, 9.889, 0.993], [0.0, 5.651, 4.964], [0.0, 7.064, 6.949], [1.998, 8.476, 6.949], [1.998, 9.889, 4.964], [3.996, 0.0, 0.993], [3.996, 1.413, 2.978], [5.994, 2.826, 2.978], [5.994, 4.238, 0.993], [3.996, 0.0, 4.964], [3.996, 1.413, 6.949], [5.994, 2.826, 6.949], [5.994, 4.238, 4.964], [3.996, 5.651, 0.993], [3.996, 7.064, 2.978], [5.994, 8.476, 2.978], [5.994, 9.889, 0.993], [3.996, 5.651, 4.964], [3.996, 7.064, 6.949], [5.994, 8.476, 6.949], [5.994, 9.889, 4.964]]}, "structure_after_relaxing": {"cell_A": [[7.992, 0.0, 0.0], [0.0, 11.302, 0.0], [0.0, 0.0, 7.904]], "symbols": ["Hg", "S", "Hg", "S", "Cd", "S", "Zn", "S", "Zn", "S", "Hg", "S", "Cd", "S", "Hg", "S", "Zn", "S", "Zn", "S", "Cd", "S", "Zn", "S", "Zn", "S", "Cd", "S", "Zn", "S", "Zn", "S"], "positions_A": [[-0.068, 0.02, 0.941], [-0.132, 1.568, 2.974], [2.052, 2.886, 2.915], [1.995, 4.392, 0.852], [-0.056, 0.064, 5.0], [-0.0, 1.714, 6.916], [2.032, 2.897, 6.966], [2.114, 4.256, 5.078], [-0.041, 5.589, 0.954], [-0.01, 6.918, 2.851], [2.069, 8.387, 2.908], [2.129, 10.048, 0.97], [-0.05, 5.566, 4.985], [-0.14, 7.053, 7.042], [2.058, 8.34, 6.947], [1.996, 9.921, 4.939], [4.025, 0.094, 0.939], [4.149, 1.427, 2.846], [5.963, 2.896, 2.915], [5.995, 4.248, 0.985], [4.036, 0.087, 4.995], [3.998, 1.582, 7.042], [5.962, 2.897, 6.96], [5.867, 4.109, 4.939], [4.036, 5.568, 0.954], [4.026, 6.769, 2.969], [5.952, 8.419, 2.922], [5.823, 9.884, 0.858], [4.036, 5.553, 4.98], [4.151, 6.905, 6.917], [5.953, 8.411, 6.949], [5.982, 9.762, 5.06]]}}, "superlattice_before_relaxing": {"cell_A": [[7.992, 0.0, 0.0], [0.0, 11.302, 0.0], [0.0, 0.0, 31.7]], "symbols": ["Si", "Si", "Ge", "Ge", "Ge", "Ge", "Si", "Ge", "Ge", "Ge", "Ge", "Ge", "Ge", "Ge", "Ge", "Ge", "Ge", "Ge", "Ge", "Ge", "Ge", "Ge", "Ge", "Ge", "Ge", "Ge", "Ge", "Ge", "Ge", "Ge", "Ge", "Ge", "Si", "Si", "Ge", "Ge", "Ge", "Ge", "Si", "Ge", "Ge", "Ge", "Ge", "Ge", "Ge", "Ge", "Ge", "Ge", "Ge", "Ge", "Ge", "Ge", "Ge", "Ge", "Ge", "Ge", "Ge", "Ge", "Ge", "Ge", "Ge", "Ge", "Ge", "Ge", "Hg", "S", "Hg", "S", "Cd", "S", "Zn", "S", "Zn", "S", "Hg", "S", "Cd", "S", "Hg", "S", "Zn", "S", "Zn", "S", "Cd", "S", "Zn", "S", "Zn", "S", "Cd", "S", "Zn", "S", "Zn", "S", "Hg", "S", "Hg", "S", "Cd", "S", "Zn", "S", "Zn", "S", "Hg", "S", "Cd", "S", "Hg", "S", "Zn", "S", "Zn", "S", "Cd", "S", "Zn", "S", "Zn", "S", "Cd", "S", "Zn", "S", "Zn", "S"], "positions_A": [[0.004, 0.027, 1.015], [0.001, 1.393, 2.953], [1.967, 2.794, 2.975], [1.994, 4.21, 0.97], [0.004, 0.028, 4.943], [0.028, 1.415, 6.98], [1.993, 2.817, 6.956], [1.99, 4.204, 4.989], [0.005, 5.641, 0.989], [0.005, 7.059, 2.98], [1.994, 8.481, 2.976], [1.966, 9.921, 0.998], [0.005, 5.641, 4.97], [7.991, 7.066, 6.952], [1.989, 8.488, 6.957], [1.992, 9.898, 4.962], [3.991, 0.004, 0.989], [3.995, 1.415, 2.979], [6.026, 2.794, 2.974], [5.998, 4.234, 0.996], [3.991, 0.004, 4.97], [3.968, 1.438, 6.953], [5.999, 2.816, 6.956], [6.003, 4.227, 4.961], [3.991, 5.636, 0.993], [3.991, 7.065, 2.976], [5.998, 8.481, 2.976], [6.025, 9.928, 0.994], [3.992, 5.635, 4.966], [3.996, 7.073, 6.956], [6.002, 8.489, 6.957], [5.999, 9.905, 4.966], [0.004, 0.027, 8.961], [0.001, 1.393, 10.899], [1.967, 2.794, 10.92], [1.994, 4.21, 8.915], [0.004, 0.028, 12.888], [0.028, 1.415, 14.925], [1.993, 2.817, 14.902], [1.99, 4.204, 12.934], [0.005, 5.641, 8.935], [0.005, 7.059, 10.925], [1.994, 8.481, 10.921], [1.966, 9.921, 8.944], [0.005, 5.641, 12.915], [7.991, 7.066, 14.898], [1.989, 8.488, 14.903], [1.992, 9.898, 12.908], [3.991, 0.004, 8.935], [3.995, 1.415, 10.924], [6.026, 2.794, 10.92], [5.998, 4.234, 8.942], [3.991, 0.004, 12.915], [3.968, 1.438, 14.899], [5.999, 2.816, 14.901], [6.003, 4.227, 12.907], [3.991, 5.636, 8.938], [3.991, 7.065, 10.921], [5.998, 8.481, 10.921], [6.025, 9.928, 8.94], [3.992, 5.635, 12.912], [3.996, 7.073, 14.902], [6.002, 8.489, 14.903], [5.999, 9.905, 12.912], [7.924, 0.02, 16.832], [7.86, 1.568, 18.865], [2.052, 2.886, 18.806], [1.995, 4.392, 16.743], [7.935, 0.064, 20.891], [7.992, 1.714, 22.807], [2.032, 2.897, 22.857], [2.114, 4.256, 20.968], [7.95, 5.589, 16.845], [7.982, 6.918, 18.742], [2.069, 8.387, 18.799], [2.129, 10.048, 16.861], [7.942, 5.566, 20.876], [7.852, 7.053, 22.933], [2.058, 8.34, 22.838], [1.996, 9.921, 20.83], [4.025, 0.094, 16.83], [4.149, 1.427, 18.737], [5.963, 2.896, 18.806], [5.995, 4.248, 16.876], [4.036, 0.087, 20.886], [3.998, 1.582, 22.933], [5.962, 2.897, 22.851], [5.867, 4.109, 20.83], [4.036, 5.568, 16.845], [4.026, 6.769, 18.86], [5.952, 8.419, 18.813], [5.823, 9.884, 16.749], [4.036, 5.553, 20.871], [4.151, 6.905, 22.808], [5.953, 8.411, 22.84], [5.982, 9.762, 20.951], [7.924, 0.02, 24.736], [7.86, 1.568, 26.769], [2.052, 2.886, 26.71], [1.995, 4.392, 24.647], [7.935, 0.064, 28.795], [7.992, 1.714, 30.711], [2.032, 2.897, 30.762], [2.114, 4.256, 28.873], [7.95, 5.589, 24.749], [7.982, 6.918, 26.646], [2.069, 8.387, 26.704], [2.129, 10.048, 24.765], [7.942, 5.566, 28.78], [7.852, 7.053, 30.837], [2.058, 8.34, 30.742], [1.996, 9.921, 28.734], [4.025, 0.094, 24.735], [4.149, 1.427, 26.641], [5.963, 2.896, 26.71], [5.995, 4.248, 24.78], [4.036, 0.087, 28.79], [3.998, 1.582, 30.837], [5.962, 2.897, 30.755], [5.867, 4.109, 28.734], [4.036, 5.568, 24.75], [4.026, 6.769, 26.765], [5.952, 8.419, 26.717], [5.823, 9.884, 24.653], [4.036, 5.553, 28.775], [4.151, 6.905, 30.712], [5.953, 8.411, 30.744], [5.982, 9.762, 28.856]]}, "superlattice_after_relaxing": {"cell_A": [[7.992, 0.0, 0.0], [0.0, 11.302, 0.0], [0.0, 0.0, 31.7]], "symbols": ["Si", "Si", "Ge", "Ge", "Ge", "Ge", "Si", "Ge", "Ge", "Ge", "Ge", "Ge", "Ge", "Ge", "Ge", "Ge", "Ge", "Ge", "Ge", "Ge", "Ge", "Ge", "Ge", "Ge", "Ge", "Ge", "Ge", "Ge", "Ge", "Ge", "Ge", "Ge", "Si", "Si", "Ge", "Ge", "Ge", "Ge", "Si", "Ge", "Ge", "Ge", "Ge", "Ge", "Ge", "Ge", "Ge", "Ge", "Ge", "Ge", "Ge", "Ge", "Ge", "Ge", "Ge", "Ge", "Ge", "Ge", "Ge", "Ge", "Ge", "Ge", "Ge", "Ge", "Hg", "S", "Hg", "S", "Cd", "S", "Zn", "S", "Zn", "S", "Hg", "S", "Cd", "S", "Hg", "S", "Zn", "S", "Zn", "S", "Cd", "S", "Zn", "S", "Zn", "S", "Cd", "S", "Zn", "S", "Zn", "S", "Hg", "S", "Hg", "S", "Cd", "S", "Zn", "S", "Zn", "S", "Hg", "S", "Cd", "S", "Hg", "S", "Zn", "S", "Zn", "S", "Cd", "S", "Zn", "S", "Zn", "S", "Cd", "S", "Zn", "S", "Zn", "S"], "positions_A": [[-0.061, 0.199, 1.056], [-0.017, 1.626, 2.953], [1.952, 3.032, 2.996], [1.982, 4.35, 0.944], [0.0, 0.242, 4.927], [0.026, 1.65, 6.945], [1.991, 3.05, 6.969], [1.985, 4.429, 5.006], [-0.029, 5.738, 1.054], [-0.017, 7.296, 2.957], [1.984, 8.705, 3.037], [1.95, 10.195, 1.121], [0.005, 5.873, 4.955], [7.988, 7.293, 6.943], [1.986, 8.708, 7.001], [1.986, 10.113, 5.017], [4.048, 0.142, 1.09], [4.001, 1.675, 2.992], [6.028, 3.041, 3.015], [5.996, 4.303, 0.936], [3.981, 0.224, 4.963], [3.963, 1.668, 6.942], [5.993, 3.048, 6.972], [5.997, 4.471, 4.988], [4.01, 5.719, 1.026], [3.999, 7.311, 2.915], [5.995, 8.738, 2.987], [6.034, 10.003, 0.893], [3.982, 5.869, 4.921], [3.991, 7.293, 6.93], [5.996, 8.709, 6.972], [5.991, 10.131, 4.989], [0.002, 0.257, 8.909], [0.003, 1.61, 10.833], [1.966, 3.012, 10.923], [1.993, 4.438, 8.926], [0.013, 0.238, 12.794], [0.048, 1.724, 14.717], [2.055, 3.011, 14.837], [2.009, 4.456, 12.916], [0.002, 5.866, 8.924], [0.005, 7.284, 10.912], [1.991, 8.71, 10.941], [1.963, 10.156, 8.968], [0.017, 5.893, 12.917], [7.992, 7.167, 14.997], [2.024, 8.554, 14.855], [2.008, 10.115, 12.944], [3.993, 0.231, 8.92], [3.996, 1.637, 10.905], [6.03, 3.012, 10.948], [5.997, 4.455, 8.966], [3.99, 0.249, 12.904], [3.949, 1.533, 14.976], [5.941, 2.965, 14.834], [5.996, 4.497, 12.916], [3.993, 5.86, 8.917], [3.995, 7.311, 10.884], [6.005, 8.716, 10.938], [6.027, 10.156, 8.948], [3.991, 5.892, 12.865], [4.01, 7.12, 14.972], [5.983, 8.559, 14.836], [5.991, 10.138, 12.943], [7.967, 0.104, 16.585], [7.838, 1.322, 18.898], [2.026, 2.582, 18.819], [2.001, 4.19, 16.706], [7.928, -0.171, 20.922], [7.992, 1.466, 22.845], [2.029, 2.655, 22.843], [2.115, 4.008, 20.955], [7.953, 5.541, 16.772], [7.993, 6.656, 18.799], [2.062, 8.144, 18.75], [2.113, 9.806, 16.816], [7.942, 5.311, 20.927], [7.855, 6.828, 22.95], [2.054, 8.125, 22.779], [1.995, 9.696, 20.777], [4.024, -0.07, 16.778], [4.147, 1.194, 18.754], [5.962, 2.658, 18.822], [6.0, 4.116, 16.892], [4.045, -0.154, 20.901], [3.998, 1.345, 22.938], [5.964, 2.653, 22.845], [5.861, 3.875, 20.838], [4.044, 5.547, 16.813], [4.019, 6.531, 18.932], [5.963, 8.153, 18.815], [5.89, 9.757, 16.832], [4.032, 5.313, 20.923], [4.146, 6.679, 22.835], [5.956, 8.181, 22.841], [5.983, 9.519, 20.947], [7.94, -0.208, 24.807], [7.861, 1.347, 26.836], [2.056, 2.658, 26.682], [1.992, 4.157, 24.628], [7.94, -0.201, 28.829], [7.987, 1.397, 30.878], [2.034, 2.776, 30.845], [2.108, 3.994, 28.867], [7.951, 5.355, 24.757], [7.982, 6.664, 26.658], [2.069, 8.135, 26.661], [2.133, 9.808, 24.732], [7.951, 5.333, 28.809], [7.892, 6.948, 30.778], [2.075, 8.537, 30.975], [1.994, 9.69, 28.645], [4.027, -0.148, 24.736], [4.152, 1.204, 26.628], [5.962, 2.667, 26.683], [5.999, 4.014, 24.763], [4.027, -0.17, 28.75], [3.993, 1.385, 30.805], [5.953, 2.787, 30.774], [5.874, 3.872, 28.7], [4.033, 5.325, 24.761], [4.02, 6.514, 26.776], [5.949, 8.157, 26.686], [5.834, 9.657, 24.651], [4.028, 5.315, 28.802], [4.103, 6.833, 30.657], [5.97, 8.346, 30.807], [5.976, 9.532, 28.797]]}, "run_times": ["r²SCAN+rVV10 relaxation of a strained layer in VASP, 2 runs (32 atoms): 2,188 to 2,315 s each on 16 vCPUs (Intel Xeon).", "r²SCAN and HSE06 levels of a strained layer in VASP, 2 runs (32 atoms): 2,386 to 3,160 s each on 16 vCPUs (AMD EPYC, Intel Xeon).", "r²SCAN levels of a strained layer, without and with spin–orbit coupling, in VASP, 2 runs (32 atoms): 796 to 939 s each on 16 vCPUs (Intel Xeon).", "r²SCAN relaxation of the superlattice in VASP (128 atoms): 4,673 s on 60 vCPUs (AMD EPYC)."]}